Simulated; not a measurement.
{"formula": "AlGeO3", "space_group": "P-31m", "property": "Seebeck coefficient against doping and temperature", "of": {"carriers": "electrons"}, "method": {"name": "Boltzmann equation at a constant relaxation time, on r²SCAN's bands with spin–orbit coupling", "program": "The DFT code and BoltzTraP2 26.3.1"}, "notes": ["BoltzTraP2 interpolated the bands from 129 k-points that symmetry leaves distinct, and misses further points near the edges by about 1 meV.", "Each mass is that of one parabolic band with as many electrons and the same conductivity or Seebeck coefficient.", "The values without an axis are for grains of all orientations side by side.", "While one sign of carrier conducts, the coefficient depends on how the relaxation time changes with energy, and not on its length. The second set of values has scattering in proportion to the density of states, which in doped crystals missed measurements by more, nearly always falling short, and sometimes had the wrong sign.", "The highest power factor is sought among the dopings of 10¹⁷ to 10²¹ per cm³ that give the coefficient the carriers' own sign, and leave the Fermi level within 0.5 eV of the gap.", "Doping only moves the Fermi level in the static crystal's bands, which is crude at 10²¹ per cm³. Phonon drag and polarons are left out, and whether the crystal can be so doped or so heated isn't calculated.", "The remaining notes are on the crystal's structure and ground state.", "The gap in r²SCAN is typically 20 to 30% too narrow, by our tests."], "caution": "Some of these results are doubtful; see the notes after them.", "values": {"net_doping_per_cm3": [1e+18, 1e+19, 1e+20, 1e+21], "seebeck_coefficient_microvolt_per_K": {"300 K": [-387, -198, -62, null], "600 K": [-479, -284, -115, null], "900 K": [-534, -338, -158, null]}, "seebeck_coefficient_with_scattering_by_density_of_states_microvolt_per_K": {"300 K": [-336, -153, -34, null], "600 K": [-425, -232, -71, null], "900 K": [-476, -281, -104, null]}, "seebeck_coefficient_by_axis_microvolt_per_K": {"a": {"300 K": [-387, -198, -62, null], "600 K": [-479, -284, -115, null], "900 K": [-535, -338, -158, null]}, "c": {"300 K": [-387, -198, -62, null], "600 K": [-479, -284, -115, null], "900 K": [-534, -338, -158, null]}}, "conductivity_over_relaxation_time_1e18_per_ohm_m_s": {"300 K": [0.063, 0.62, 5.6, null], "600 K": [0.059, 0.58, 5.4, null], "900 K": [0.055, 0.55, 5.1, null]}, "conductivity_over_relaxation_time_by_axis_1e18_per_ohm_m_s": {"a": {"300 K": [0.055, 0.55, 5.0, null], "600 K": [0.052, 0.51, 4.8, null], "900 K": [0.049, 0.48, 4.5, null]}, "c": {"300 K": [0.078, 0.77, 6.9, null], "600 K": [0.073, 0.72, 6.6, null], "900 K": [0.068, 0.67, 6.3, null]}}, "fermi_level_above_the_conduction_band_bottom_eV": {"300 K": [-0.05, 0.02, 0.16, null], "600 K": [-0.16, -0.03, 0.15, null], "900 K": [-0.29, -0.11, 0.12, null]}, "conductivity_mass_in_electron_masses": {"300 K": [0.45, 0.45, 0.5, null], "600 K": [0.48, 0.48, 0.52, null], "900 K": [0.51, 0.52, 0.55, null]}, "seebeck_mass_in_electron_masses": {"300 K": [0.44, 0.44, 0.46, null], "600 K": [0.45, 0.45, 0.46, null], "900 K": [0.46, 0.46, 0.47, null]}, "highest_power_factor_over_relaxation_time_1e10_W_per_m_K2_s": {"300 K": 2.7, "600 K": 7.3, "900 K": 13}, "doping_at_that_power_factor_per_cm3": {"300 K": 2e+19, "600 K": 7e+19, "900 K": 1e+20}, "seebeck_coefficient_at_that_power_factor_microvolt_per_K": {"300 K": -135, "600 K": -137, "900 K": -140}, "gap_of_these_bands_eV": 4.11}, "structure": {"cell": {"a": 4.822, "c": 5.785}, "sites": [["Al", "2c", "1/3", "2/3", 0], ["Ge", "2e", 0, 0, 0.2916], ["O", "6k", 0.3446, 0, 0.1798]], "relaxed_in": "r²SCAN", "starting_structure": "a calculated one from the Open Quantum Materials Database"}, "ground_state": {"method": "r²SCAN", "program": "dft", "energy_above_hull_meV_per_atom": 19, "magnetic_order": "none"}, "notes_on_the_results": {"notes": ["The bands have a gap of 4.11 eV, against a gap of 4.10 eV without spin–orbit coupling.", "Within 0.3 eV of their bottom, the conduction bands have minima at A (one valley). Valleys with a barrier of under 15 meV between them count as one.", "A null Seebeck coefficient at one doping is where the Fermi level would lie over 0.5 eV beyond the gap, which wasn't calculated."], "on_the_method": {"known_error": "In our only tests with gaps over 1 eV in r²SCAN, on three oxides and TiCoSb, whose gaps reach 2.2 eV, it fell short of all 14 measured coefficients, typically by a third."}}, "run_times": {"this_property": ["r²SCAN+SOC single point with band energies, 3 runs (10 atoms, 81 k-points): from 14 s (bands at 15 k-points) to 25 s (bands at 87 k-points) on 4 vCPUs (Intel Xeon 6975P-C), summing to 54 s.", "BoltzTraP2, band interpolation and Boltzmann transport (10 atoms, 6 bands, 129 irreducible k-points): 8 s on 4 vCPUs (AMD EPYC).", "BoltzTraP2, band interpolation and search for valleys (10 atoms, 6 bands, 129 irreducible k-points): 3 s on 4 vCPUs (AMD EPYC).", "Together these used 4.3 vCPU-minutes."]}}